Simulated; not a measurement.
{"series": "Hf0.5Zr0.5O2 with 2n Y on cation sites, n Ge on cation sites and n anion vacancies, in a cell of 32 formula units, stress-free", "what_changes": "the number n", "about": "These values are gathered from the members' own records, and the series may have further members that aren't given here. A pair of members is compared in the methods that have both. The methods disagree on it if two put it in opposite orders, each by more than any stated margin, and it's otherwise too close to tell if one is within that margin. Signs are counted likewise. A percentage is null where the mean size is within the margin. Agreement between methods doesn't show that they're right.", "quantities": [{"quantity": "the monoclinic (P2₁/c) phase's energy over the polar phase's, in meV per formula unit", "methods_and_checks": ["DFT, from structures that the learned potential PET-MAD proposed. Each semilocal functional has its own relaxations, and any other method is a single point on those of r²SCAN+rVV10. The nearest checks against measurements follow, for r²SCAN+rVV10. The tetragonal phase's energy over the monoclinic's at 0 K, against the heats of that change in hot HfO2 and ZrO2: 28% too high on 2 values (mark 30%); the change is 98% off. This missed our marks. Whether the dopants with which one lab found a high remanent polarisation (Y, La, Sr, Ba, Nd, Sm and Er) favour polar over monoclinic HfO2, at 6.25%, more than those with a low one (Al, Ga, In, Mg, Co and Ni): 42 of 42 pairs go the right way. This met our marks. The order within either group wasn't tested. Which way HfO2's phases move with more Y, Sr, Ba, Mg or Ce, against experiment: 5 of 6 go the right way. This met our marks. The wrong one is Mg's."], "members": [{"member": "n = 0 (Hf16Zr16O64)", "r²SCAN+rVV10": -38.9, "r²SCAN": -55.7, "PBEsol": -56.4, "LDA": -44.2, "HSE06": -65.6}, {"member": "n = 1 (Zr15Hf14Y2GeO63)", "r²SCAN+rVV10": -25.5, "r²SCAN": -42.6, "PBEsol": -43.4, "LDA": -29.2, "HSE06": -54.6}, {"member": "n = 2 (Hf13Zr13Y4Ge2O62)", "r²SCAN": -25.0, "PBEsol": -29.4, "LDA": -18.1, "HSE06": -32.5}]}, {"quantity": "the tetragonal (P4₂/nmc) phase's energy over the polar phase's, in meV per formula unit", "methods_and_checks": ["DFT, from structures that the learned potential PET-MAD proposed. Each semilocal functional has its own relaxations, and any other method is a single point on those of r²SCAN+rVV10. The nearest checks against measurements follow, for r²SCAN+rVV10. The tetragonal phase's energy over the monoclinic's at 0 K, against the heats of that change in hot HfO2 and ZrO2: 28% too high on 2 values (mark 30%); the change is 98% off. This missed our marks. Whether the dopants with which one lab found a high remanent polarisation (Y, La, Sr, Ba, Nd, Sm and Er) favour polar over monoclinic HfO2, at 6.25%, more than those with a low one (Al, Ga, In, Mg, Co and Ni): 42 of 42 pairs go the right way. This met our marks. The order within either group wasn't tested. Which way HfO2's phases move with more Y, Sr, Ba, Mg or Ce, against experiment: 5 of 6 go the right way. This met our marks. The wrong one is Mg's."], "members": [{"member": "n = 0 (Hf16Zr16O64)", "r²SCAN+rVV10": 53.9, "r²SCAN": 56.4, "PBEsol": 50.5, "LDA": 39.2, "HSE06": 54.2}, {"member": "n = 1 (Zr15Hf14Y2GeO63)", "r²SCAN+rVV10": -8.4, "r²SCAN": -2.7, "PBEsol": -8.6, "LDA": -22.8, "HSE06": -5.4}, {"member": "n = 2 (Hf13Zr13Y4Ge2O62)", "r²SCAN": -33.0, "PBEsol": -36.8, "LDA": -52.7, "HSE06": -34.1}]}, {"quantity": "the polar phase's gap, in eV", "methods_and_checks": ["DFT, from structures that the learned potential PET-MAD proposed. Each semilocal functional has its own relaxations, and any other method is a single point on those of r²SCAN+rVV10. The gap counts a defect's level. The nearest checks against measurements follow. The HSE06 gap, against a film of Hf0.5Zr0.5O2: 6% too high on 1 value (mark 10%). This met our marks."], "members": [{"member": "n = 0 (Hf16Zr16O64)", "r²SCAN+rVV10": 4.58, "r²SCAN": 4.58, "PBEsol": 4.03, "LDA": 4.05, "HSE06": 5.72}, {"member": "n = 1 (Zr15Hf14Y2GeO63)", "r²SCAN+rVV10": 4.07, "r²SCAN": 4.08, "PBEsol": 3.6, "LDA": 3.63, "HSE06": 5.18}, {"member": "n = 2 (Hf13Zr13Y4Ge2O62)", "r²SCAN+rVV10": 4.23, "r²SCAN": 4.27, "PBEsol": 3.67, "LDA": 3.69, "HSE06": 5.35}], "agreement": {"margin": 0.03, "all methods": {"on_each_member's_sign": {"agree": 3, "disagree": 0}, "on_each_pair's_order": {"agree": 3, "disagree": 0}}, "r²SCAN against r²SCAN+rVV10": {"on_each_member's_sign": {"agree": 3, "disagree": 0}, "on_each_pair's_order": {"agree": 3, "disagree": 0}, "mean_difference": 0.0167, "mean_absolute_difference_as_percent_of_the_mean_size": 0.4, "mean_absolute_difference_in_changes_between_members_as_percent_of_their_mean_size": 7.8}, "PBEsol against r²SCAN+rVV10": {"on_each_member's_sign": {"agree": 3, "disagree": 0}, "on_each_pair's_order": {"agree": 3, "disagree": 0}, "mean_difference": -0.527, "mean_absolute_difference_as_percent_of_the_mean_size": 12.3, "mean_absolute_difference_in_changes_between_members_as_percent_of_their_mean_size": 17.6}, "LDA against r²SCAN+rVV10": {"on_each_member's_sign": {"agree": 3, "disagree": 0}, "on_each_pair's_order": {"agree": 3, "disagree": 0}, "mean_difference": -0.503, "mean_absolute_difference_as_percent_of_the_mean_size": 11.7, "mean_absolute_difference_in_changes_between_members_as_percent_of_their_mean_size": 19.6}, "HSE06 against r²SCAN+rVV10": {"on_each_member's_sign": {"agree": 3, "disagree": 0}, "on_each_pair's_order": {"agree": 3, "disagree": 0}, "mean_difference": 1.12, "mean_absolute_difference_as_percent_of_the_mean_size": 26.2, "mean_absolute_difference_in_changes_between_members_as_percent_of_their_mean_size": 5.9}}}, {"quantity": "the barrier to uniform reversal by the tetragonal structure, in meV per formula unit", "methods_and_checks": ["DFT, from structures that the learned potential PET-MAD proposed. Each semilocal functional has its own relaxations, and any other method is a single point on those of r²SCAN+rVV10. A barrier is its top over the starting state, so it leaves out the larger climb from any lower structure on the way. Barriers have no measured values. The nearest checks against measurements follow, for r²SCAN+rVV10. The steepest slope of a uniform reversal's energy against its polarisation, on the route where it's least, against the coercive fields along c of (111) HfO2 films with Ce, Y or Zr: 7.7 times as large on 5 values (mark 50%). This missed our marks. Films switch by nuclei and moving walls."], "members": [{"member": "n = 0 (Hf16Zr16O64)", "r²SCAN+rVV10": 62.2, "r²SCAN": 61.1, "PBEsol": 59.2, "LDA": 56.9, "HSE06": 59.4}, {"member": "n = 1 (Zr15Hf14Y2GeO63)", "r²SCAN+rVV10": 42.1, "r²SCAN": 42.1, "LDA": 38.2, "HSE06": 41.4}, {"member": "n = 2 (Hf13Zr13Y4Ge2O62)", "note": "No value, as the reversed state relaxed to a structure nearer to the tetragonal phase."}]}, {"quantity": "the barrier to uniform reversal across the cation planes, in meV per formula unit", "methods_and_checks": ["DFT, from structures that the learned potential PET-MAD proposed. Each semilocal functional has its own relaxations, and any other method is a single point on those of r²SCAN+rVV10. A barrier is its top over the starting state, so it leaves out the larger climb from any lower structure on the way. Barriers have no measured values. The nearest checks against measurements follow, for r²SCAN+rVV10. The steepest slope of a uniform reversal's energy against its polarisation, on the route where it's least, against the coercive fields along c of (111) HfO2 films with Ce, Y or Zr: 7.7 times as large on 5 values (mark 50%). This missed our marks. Films switch by nuclei and moving walls."], "members": [{"member": "n = 0 (Hf16Zr16O64)", "r²SCAN+rVV10": 148.2, "r²SCAN": 161.8, "PBEsol": 152.4, "LDA": 148.3, "HSE06": 181.5}, {"member": "n = 1 (Zr15Hf14Y2GeO63)", "r²SCAN+rVV10": 140.7, "r²SCAN": 152.9, "PBEsol": 140.5, "LDA": 137.0, "HSE06": 170.6}, {"member": "n = 2 (Hf13Zr13Y4Ge2O62)", "note": "No value, as the reversed state distorted past our own limits for counting it as that phase, or changed its variant."}], "agreement": {"margin": 2.0, "all methods": {"on_each_member's_sign": {"agree": 2, "disagree": 0}, "on_each_pair's_order": {"agree": 1, "disagree": 0}}, "r²SCAN against r²SCAN+rVV10": {"on_each_member's_sign": {"agree": 2, "disagree": 0}, "on_each_pair's_order": {"agree": 1, "disagree": 0}, "mean_difference": 12.9, "mean_absolute_difference_as_percent_of_the_mean_size": 8.9, "mean_absolute_difference_in_changes_between_members_as_percent_of_their_mean_size": 18.7}, "PBEsol against r²SCAN+rVV10": {"on_each_member's_sign": {"agree": 2, "disagree": 0}, "on_each_pair's_order": {"agree": 1, "disagree": 0}, "mean_difference": 2.0, "mean_absolute_difference_as_percent_of_the_mean_size": 1.5, "mean_absolute_difference_in_changes_between_members_as_percent_of_their_mean_size": 58.7}, "LDA against r²SCAN+rVV10": {"on_each_member's_sign": {"agree": 2, "disagree": 0}, "on_each_pair's_order": {"agree": 1, "disagree": 0}, "mean_difference": -1.8, "mean_absolute_difference_as_percent_of_the_mean_size": 1.3, "mean_absolute_difference_in_changes_between_members_as_percent_of_their_mean_size": 50.7}, "HSE06 against r²SCAN+rVV10": {"on_each_member's_sign": {"agree": 2, "disagree": 0}, "on_each_pair's_order": {"agree": 1, "disagree": 0}, "mean_difference": 31.6, "mean_absolute_difference_as_percent_of_the_mean_size": 21.9, "mean_absolute_difference_in_changes_between_members_as_percent_of_their_mean_size": 45.3}}}, {"quantity": "the barrier on the lowest free path found, in meV per formula unit", "methods_and_checks": ["DFT, from structures that the learned potential PET-MAD proposed. Each semilocal functional has its own relaxations, and any other method is a single point on those of r²SCAN+rVV10. A barrier is its top over the starting state, so it leaves out the larger climb from any lower structure on the way. On a free path the rows of atoms needn't reverse in step, so its barrier depends on the cell's size. The main method is r²SCAN+rVV10. The other methods have only the saddle that is highest in the main one. Barriers have no measured values. The nearest checks against measurements follow, for r²SCAN+rVV10. The steepest slope of a uniform reversal's energy against its polarisation, on the route where it's least, against the coercive fields along c of (111) HfO2 films with Ce, Y or Zr: 7.7 times as large on 5 values (mark 50%). This missed our marks. Films switch by nuclei and moving walls."], "members": [{"member": "n = 0 (Hf16Zr16O64)", "r²SCAN+rVV10": 56.8, "r²SCAN": 61.4, "PBEsol": 56.3, "LDA": 55.9}, {"member": "n = 1 (Zr15Hf14Y2GeO63)", "r²SCAN+rVV10": 32.0, "r²SCAN": 30.7, "PBEsol": 30.6, "LDA": 31.5, "HSE06": 28.7}, {"member": "n = 2 (Hf13Zr13Y4Ge2O62)", "note": "No value, for a reason that its own record gives."}]}, {"quantity": "the polarisation that reverses by the tetragonal structure, in μC/cm²", "methods_and_checks": ["DFT, from structures that the learned potential PET-MAD proposed. Each semilocal functional has its own relaxations, and any other method is a single point on those of r²SCAN+rVV10. The nearest checks against measurements follow, for r²SCAN+rVV10. The polarisation by the tetragonal route, against spontaneous ones inferred from Y-doped HfO2 films: 12% off on 3 values (mark 20%). This met our marks. That polarisation, against √3 times the remanent one of (111) HfO2 films with Ce, Y or Zr: 2.1 times as large on 5 values (mark 20%); the changes are 46% off; 2 of 2 go the right way. This missed our marks. A remanent value counts only the part of a film that is polar and switches."], "members": [{"member": "n = 0 (Hf16Zr16O64)", "r²SCAN+rVV10": 53.8, "r²SCAN": 52.0, "PBEsol": 54.5, "LDA": 56.7}, {"member": "n = 1 (Zr15Hf14Y2GeO63)", "r²SCAN+rVV10": 45.3, "r²SCAN": 43.6, "PBEsol": 46.5, "LDA": 48.2}, {"member": "n = 2 (Hf13Zr13Y4Ge2O62)", "note": "No value, as the reversed state relaxed to a structure nearer to the tetragonal phase."}], "agreement": {"margin": 0.3, "all methods": {"on_each_member's_sign": {"agree": 2, "disagree": 0}, "on_each_pair's_order": {"agree": 1, "disagree": 0}}, "r²SCAN against r²SCAN+rVV10": {"on_each_member's_sign": {"agree": 2, "disagree": 0}, "on_each_pair's_order": {"agree": 1, "disagree": 0}, "mean_difference": -1.75, "mean_absolute_difference_as_percent_of_the_mean_size": 3.5, "mean_absolute_difference_in_changes_between_members_as_percent_of_their_mean_size": 1.2}, "PBEsol against r²SCAN+rVV10": {"on_each_member's_sign": {"agree": 2, "disagree": 0}, "on_each_pair's_order": {"agree": 1, "disagree": 0}, "mean_difference": 0.95, "mean_absolute_difference_as_percent_of_the_mean_size": 1.9, "mean_absolute_difference_in_changes_between_members_as_percent_of_their_mean_size": 5.9}, "LDA against r²SCAN+rVV10": {"on_each_member's_sign": {"agree": 2, "disagree": 0}, "on_each_pair's_order": {"agree": 1, "disagree": 0}, "mean_difference": 2.9, "mean_absolute_difference_as_percent_of_the_mean_size": 5.9, "mean_absolute_difference_in_changes_between_members_as_percent_of_their_mean_size": 0.0}}}, {"quantity": "the polarisation that reverses across the cation planes, in μC/cm²", "methods_and_checks": ["DFT, from structures that the learned potential PET-MAD proposed. Each semilocal functional has its own relaxations, and any other method is a single point on those of r²SCAN+rVV10. The nearest checks against measurements follow, for r²SCAN+rVV10. The polarisation by the tetragonal route, against spontaneous ones inferred from Y-doped HfO2 films: 12% off on 3 values (mark 20%). This met our marks. That polarisation, against √3 times the remanent one of (111) HfO2 films with Ce, Y or Zr: 2.1 times as large on 5 values (mark 20%); the changes are 46% off; 2 of 2 go the right way. This missed our marks. A remanent value counts only the part of a film that is polar and switches."], "members": [{"member": "n = 0 (Hf16Zr16O64)", "r²SCAN+rVV10": 67.3, "r²SCAN": 68.5, "PBEsol": 67.0, "LDA": 66.7}, {"member": "n = 1 (Zr15Hf14Y2GeO63)", "r²SCAN+rVV10": 69.6, "r²SCAN": 70.5, "PBEsol": 69.0, "LDA": 69.2}, {"member": "n = 2 (Hf13Zr13Y4Ge2O62)", "note": "No value, as the reversed state distorted past our own limits for counting it as that phase, or changed its variant."}], "agreement": {"margin": 0.3, "all methods": {"on_each_member's_sign": {"agree": 2, "disagree": 0}, "on_each_pair's_order": {"agree": 1, "disagree": 0}}, "r²SCAN against r²SCAN+rVV10": {"on_each_member's_sign": {"agree": 2, "disagree": 0}, "on_each_pair's_order": {"agree": 1, "disagree": 0}, "mean_difference": 1.05, "mean_absolute_difference_as_percent_of_the_mean_size": 1.5, "mean_absolute_difference_in_changes_between_members_as_percent_of_their_mean_size": 13.0}, "PBEsol against r²SCAN+rVV10": {"on_each_member's_sign": {"agree": 2, "disagree": 0}, "on_each_pair's_order": {"agree": 1, "disagree": 0}, "mean_difference": -0.45, "mean_absolute_difference_as_percent_of_the_mean_size": 0.7, "mean_absolute_difference_in_changes_between_members_as_percent_of_their_mean_size": 13.0}, "LDA against r²SCAN+rVV10": {"on_each_member's_sign": {"agree": 2, "disagree": 0}, "on_each_pair's_order": {"agree": 1, "disagree": 0}, "mean_difference": -0.5, "mean_absolute_difference_as_percent_of_the_mean_size": 0.7, "mean_absolute_difference_in_changes_between_members_as_percent_of_their_mean_size": 8.7}}}]}